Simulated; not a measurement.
{"formula": "Sr2Bi2O2S3", "space_group": "C2/m", "property": "point defect", "of": {"defect": "Sn on Bi's site"}, "method": {"name": "HSE06 supercell at one k-point, with the atoms held where r²SCAN left them after a search in PBEsol, and corrected for its size", "program": "VASP 6.6.1, with our DFT code for the band gap and the permittivities, and pydefect 0.10.1 for the correction"}, "notes": ["Charges from +1 to −1 were calculated, in a supercell of 54 atoms whose images lie 10.0 Å apart. There, at one mean-value k-point, away from Γ, VASP relaxed nine defect structures with PBEsol, and then, with r²SCAN, the best at each charge that the defect held. A relaxation stops, often at its first step in the second functional, once it is predicted to gain under 4 meV more in the first or 8 meV in the second, and that gain is counted. One that runs out of steps may have up to 50 meV left. The size correction (after Kumagai and Oba) uses a static permittivity of 12 to 109 by axis.", "Only the nearest neighbours are listed, so longer bonds may be left out.", "The remaining notes are on the crystal's structure and ground state.", "Without spin–orbit coupling, the gap in r²SCAN of a compound of Pb, Bi or Po can be far wider than the real one, as it is in PbTe and Bi₂Te₃.", "With spin–orbit coupling a gap in r²SCAN is usually too narrow, so it needn't be nearer the real one than the gap without."], "values": {"host_band_gap_eV": 2.08, "stable_charges": [1, -1], "transition_levels": [{"charges": "+1/-1", "above_valence_band_eV": 0.85, "below_conduction_band_eV": 1.23}]}, "structure": {"cell": {"a": 13.143, "b": 3.981, "c": 9.514, "beta": 124.19}, "sites": [["Sr", "4i", 0.0981, 0, 0.3913], ["Bi", "4i", 0.3079, 0, 0.8642], ["O", "4i", 0.313, 0, 0.6509], ["S", "2a", 0, 0, 0], ["S", "4i", 0.3705, 0, 0.2865]], "relaxed_in": "r²SCAN", "starting_structure": "a calculated one, made by putting other elements into a structure from the Materials Project or the Crystallography Open Database and relaxing it with the learned potential PET-OMat"}, "ground_state": {"method": "r²SCAN", "program": "our DFT code", "energy_above_hull_meV_per_atom": 0, "magnetic_order": "none"}, "notes_on_the_results": {"notes": ["VASP then ran HSE06 on four of the defect's structures and on the perfect cell, with the atoms held. Those are the states that were stable in r²SCAN or might become so, and the hybrid hasn't tested any other charge. The valence-band top is the perfect cell's highest level, moved by r²SCAN's step from its k-point to the true top, and the gap of 2.1 eV is HSE06's by our DFT code. These values leave out spin–orbit coupling, which narrows the ground state's gap by 0.47 eV.", "As the Fermi level rises through the gap, the defect's charge goes from +1 to −1. (+1/−1) lies 0.85 eV above the valence-band top and 1.23 eV below the conduction-band bottom. It takes more than one electron at once (negative U), and there the charge 0 lies 0.24 eV higher.", "Counting from the valence-band top, the study from r²SCAN's energies, in the same gap, has (+1/−1) at 0.81 eV.", "At a charge of −1, it has 1 O at 2.03 Å and 4 S at 2.85 to 2.99 Å, where Bi had 1 O at 2.07 Å and 4 S at 2.78 to 2.89 Å. At a charge of +1, it has 1 O at 2.00 Å and 5 S at 2.58 to 2.68 Å, where Bi had 1 O at 2.07 Å and 4 S at 2.78 to 2.89 Å, and one S atom has moved 0.9 Å towards the defect's site."], "on_the_method": {"known_error": "Twenty donors' levels were 0.13 eV from measured ones on average, but the eight deeper than 0.1 eV were 0.3 off and the worst 1.2."}}, "run_times": {"this_property": ["Our DFT code, r²SCAN single point (9 atoms, 48 k-points): 7 s on 4 vCPUs (AMD EPYC).", "Our DFT code, HSE06 single point with band energies (9 atoms, 54 k-points, bands at 4 k-points): 1.7 min on 16 vCPUs (Intel Xeon).", "Our DFT code, r²SCAN single point with band energies (9 atoms, 108 k-points, bands at 4 k-points): 9 s on 4 vCPUs (Intel Xeon 6975P-C).", "Our DFT code, r²SCAN DFPT Γ-point phonons, permittivity and Born charges with their ground state (9 atoms, 81 k-points, further k-points of its own for the field's response): 54 s on 16 vCPUs (AMD EPYC).", "Our DFT code, r²SCAN DFPT Γ-point phonons with their ground state (9 atoms, 300 k-points): 41 s on 16 vCPUs (AMD EPYC).", "pydefect, finite-size charge corrections, 14 runs: 1 to 2 s each on 4 vCPUs, summing to 26 s.", "Its runs, timed or not, include those on the perfect crystal, and the semilocal search for the defect's structures."]}}